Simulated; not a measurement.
{"property": "hyperfine couplings of a paramagnetic defect, as ESR and ENDOR would see them", "host": "monoclinic HfO₂", "formula": "HfO2", "defect": "Re on a site of Hf", "symbol": "Re_Hf", "charge": -2, "spin_S": "3/2", "method": "Every coupling is calculated by DFT, and not measured, in the plane-wave PAW program VASP 6.6.1 (a patched build), with the tensors as in Szász, Hornos, Marsman and Gali (Phys. Rev. B 88, 075202). Each is under its method's name: the screened hybrid HSE06; DD-PBE0, an unscreened hybrid with a share of 1/ε∞ = 0.22 of exact exchange (with ε∞ from r²SCAN in our DFT code); the meta-GGA r²SCAN; or the GGA PBEsol. With less exact exchange a trapped carrier tends to spread further. The cell has 144 sites, on r²SCAN's lattice from our DFT code, with the Γ point alone, a cutoff of 400 eV and the PAW files Hf_sv, O and Re_pv. The starting structure and the spin came from an earlier search over sites, shapes and spins, in r²SCAN and HSE06 in our DFT code. HSE06 relaxed it at that spin, aiming at forces under 0.05 eV/Å. Each method was then made self-consistent at that one structure and spin, from HSE06's orbitals. The contact term includes VASP's perturbative term for the core's polarisation at O and Re, which VASP finds with a GGA's potential in every method. It leaves out the frozen core's polarisation at Hf. No quadrupole coupling is given for Re and Hf, as the field gradient there depends too much on the PAW file or on spin–orbit coupling. No zero-field splitting is given, since this method can't give one for spins on heavier atoms or on separate anions. The calculation is scalar-relativistic, with no spin–orbit coupling, and so has no g shift and no orbital term. It has no vibrations either. Nuclear spins, moments and abundances are from EasySpin's table, after Stone (IAEA INDC(NDS)-0658 and 0650).", "lab_check": "For transition-metal guests' own nuclei, the method missed its check against 28 measured couplings: HSE06's median error in a coupling's size was 39%, with 8 within 30%. DD-PBE0's was 39%, r²SCAN's 51% and PBEsol's 48%. Even the 16 d³ and d⁵ ions of V to Fe, which have little orbital moment, were all too small in size in HSE06, by 30 to 57%. The 5 d⁷ and d⁸ ions of Co, Ni and Cu, whose orbital term is left out, were all too large, by 15 to 216%. For nuclei other than transition-metal guests' own, the method passed its check against 73 measured couplings of 45 centres: HSE06's median error in a coupling's size was 7%, with 65 within 30%. DD-PBE0's was 7%, r²SCAN's 10% and PBEsol's 19%. HSE06's median error in 16 measured quadrupole couplings' sizes was 8%, and 58 of 71 centres had the point group of their source's model. Signs weren't checked, and many of the measured values were read from abstracts or from others' tables. Another 8 measured centres have no finished calculation.", "known_error": "In tests in HSE06 on a few centres, the largest coupling of the atom with the most spin changed by up to 7% in a cell twice as large (5 centres, in SiC, AlN, Si₃N₄ and HfO₂), by up to 3% with a higher cutoff and finer grids (9 centres), and by under 1% when relaxed further (10). In the first two of those tests, weaker couplings changed by up to 11% and 6%. All of those were at the Γ point. For five more centres in smaller cells of InGaZnO₄, In₂O₃ and ZnO, three of them at a mean-value point, the higher cutoff and finer grids changed none by over 4%. In narrower gaps the spin reaches further, and the errors are larger: for Se⁺ in Si, in PBEsol, 512 sites on a mesh changed the nearest Si's coupling by about 20%, and a weaker one by over a factor of two. Each PAW file was tested on a few small radicals or free ions, against all-electron X2C in PySCF in the same functional, with the coupling's operator by our own code. Each isotope below has VASP's error in a for the worst test with s-like spin, and for the worst with pure p or d spin, whose a comes from polarisation alone, where there was such a test. Those errors are percentages of the all-electron HSE06 value, and a positive one lies on the side away from zero. With p or d spin, much of r²SCAN's and PBEsol's difference from HSE06 in a is this error in the core's treatment, so b and the atoms' spins compare the functionals more fairly. The field gradients weren't tested in that way. Quadrupole couplings of B, Zn, Ga, Ge and In may be somewhat off. Searching 47 defects again, with three times the random moves, found a state that was over 0.1 eV lower at 5 of their 154 stable charges (3%), all in oxides.", "definitions": "Couplings are for H = S·A·I, with the state's whole spin S, and include the sign of the isotope's magnetic moment. The isotropic part a is the contact term. The axial part b is half of the dipolar principal value of largest size, so an axial tensor has a + 2b along its axis and a − b across it. At g = 2, 28.0 MHz splits a line by 1 mT. Vzz is the electric field gradient's principal value of largest size, and η is |Vxx − Vyy|/|Vzz|. In the methods other than HSE06, b and Vzz are from the principal values whose axes lie nearest to HSE06's. An atom's spin is the net spin, in electrons, of all the space that is nearer to it than to any other atom, so a vacancy's is shared among its neighbours. The parts by angular momentum are those within its PAW sphere, which misses much of a diffuse orbital and can take in some of a neighbour's. Places are in Å from the defect's middle. They and the axes are in the Cartesian frame of the primitive cell below. A small v is a vacancy.", "notes": ["In the search this charge was never the lowest, at any Fermi level in the gap, so it would be seen only out of equilibrium, as after light or irradiation.", "Another state, with S = 1/2, was relaxed too, and in HSE06 lies 0.00 eV above this one, which is too close to tell which is the ground state.", "Spin lies in the d shell of Re. Except in high-spin d⁵ and octahedral d³, the missing orbital term can change its couplings by up to a factor of three, or even their sign.", "No a is given for Re. ", "Re's b may be too large, through its PAW file."], "structure_in_HSE06": {"in_words": "One Re lies 0.74 Å from a 7-fold site of Hf, with 4 O at 1.97 to 2.10 Å and 1 Hf at 2.82 Å.", "atoms_as_element_x_y_z_spin": ["Re 0.00 0.00 0.00 2.47", "O 0.92 -1.74 0.11 0.13", "O -0.97 1.60 -0.77 0.13", "O 1.54 0.98 0.88 0.09", "O -1.54 -1.10 -0.91 0.05", "Hf 0.23 -2.11 -1.85 -0.05", "O 0.49 -0.68 2.79 0.02", "O -1.49 1.68 1.97 0.02"]}, "spin_on_all_atoms_by_element": {"HSE06": {"Hf": -0.01, "O": 0.53, "Re": 2.47}, "DD-PBE0": {"Hf": 0.0, "O": 0.54, "Re": 2.46}, "r²SCAN": {"Hf": 0.03, "O": 0.57, "Re": 2.4}, "PBEsol": {"Hf": 0.06, "O": 0.64, "Re": 2.3}}, "isotopes": {"¹⁸⁷Re": {"I": "5/2", "γ/2π_MHz/T": 9.817, "Q_barn": 2.07, "natural_abundance_percent": 62.6, "tests_on_radicals": {"with pure d spin": {"all_electron_a_in_HSE06_MHz": -1908, "VASP's_error_percent": {"HSE06": -3, "r²SCAN": 2, "PBEsol": 18}}}}, "¹⁷⁷Hf": {"I": "7/2", "γ/2π_MHz/T": 1.728, "Q_barn": 3.37, "natural_abundance_percent": 18.6, "tests_on_radicals": {"with pure d spin": "none", "with s-like spin": {"all_electron_a_in_HSE06_MHz": 511, "VASP's_error_percent": {"HSE06": 10, "r²SCAN": 10, "PBEsol": 12}}, "VASP's_error_in_b_in_HSE06_percent": -7}}, "¹⁷O": {"I": "5/2", "γ/2π_MHz/T": -5.774, "Q_barn": -0.0256, "natural_abundance_percent": 0.038, "tests_on_radicals": {"with s-like spin": {"all_electron_a_in_HSE06_MHz": -275, "VASP's_error_percent": {"HSE06": 3, "r²SCAN": 15, "PBEsol": 6}}, "with pure p spin": {"all_electron_a_in_HSE06_MHz": -58.8, "VASP's_error_percent": {"HSE06": 5, "r²SCAN": 69, "PBEsol": 19}}, "VASP's_error_in_b_in_HSE06_percent": 2}}}, "about_the_shells": "No symmetry was imposed on the runs. The approximate point group has those of the crystal's operations that keep the nearby atoms within 0.07 Å (0.2 Å in a flexible network, if its bonds match), and the main spins and their couplings within 15%, in HSE06 or on a mesh if one was run. Spins and tensors are averaged over it, since the supercell and its k-point often have less symmetry than the defect. Where they split like nuclei by more than that, the group found is too low. A shell is the nuclei of one element that lie about as far from the defect's middle and whose principal values match within about 5% of the largest, by symmetry or by chance. Its values are their mean, and its place, neighbours and axis are those of one of them. Only the defect's own atoms, those with the most spin and the most strongly coupled are given, and none that lies nearly as close to the defect's image in the next cell. The values are for one frozen structure, whose spin can be gathered on fewer atoms than ESR finds. A real centre that hops or tunnels between like distortions shows their average, and one on another of the host's sites may differ.", "approximate_point_group": "C1", "shells": [{"nucleus": "¹⁸⁷Re", "count": 1, "role": "the defect's own and the one with the most spin in HSE06", "place_Å": "0.00 0.00 0.00", "neighbours": "4 O at 1.97 to 2.10 Å and 1 Hf at 2.82 Å", "spin_on_each_atom": {"HSE06": 2.473, "DD-PBE0": 2.459, "r²SCAN": 2.405, "PBEsol": 2.3}, "spin_in_its_sphere_in_HSE06": {"s": 0.064, "p": 0.017, "d": 2.364}, "axial_b_MHz": {"HSE06": -33.8, "DD-PBE0": -34.3, "r²SCAN": -26.7, "PBEsol": -38.5}, "axis_of_b_in_HSE06": "0.24 0.48 0.85"}, {"nucleus": "¹⁷⁷Hf", "count": 1, "place_Å": "0.23 -2.11 -1.85", "from_the_nearest_atom_with_the_most_spin_Å": 2.82, "neighbours": "7 O at 2.05 to 2.29 Å and 1 Re at 2.82 Å", "spin_on_each_atom": {"HSE06": -0.048, "DD-PBE0": -0.046, "r²SCAN": -0.037, "PBEsol": -0.026}, "spin_in_its_sphere_in_HSE06": {"s": -0.001, "p": -0.001, "d": -0.039}, "isotropic_a_MHz": {"HSE06": -8.56, "DD-PBE0": -8.38, "r²SCAN": -7.98, "PBEsol": -6.45}, "axial_b_MHz": {"HSE06": -0.59, "DD-PBE0": -0.59, "r²SCAN": -0.43, "PBEsol": -0.42}, "principal_values_in_HSE06_MHz": [-9.73, -8.15, -7.79], "axis_of_b_in_HSE06": "0.15 0.92 0.35"}, {"nucleus": "¹⁷O", "count": 1, "place_Å": "-2.01 -1.26 1.84", "from_the_nearest_atom_with_the_most_spin_Å": 3.0, "neighbours": "3 Hf at 2.05 to 2.15 Å", "spin_on_each_atom": {"HSE06": 0.04, "DD-PBE0": 0.04, "r²SCAN": 0.041, "PBEsol": 0.046}, "spin_in_its_sphere_in_HSE06": {"s": 0.002, "p": 0.018}, "isotropic_a_MHz": {"HSE06": -6.36, "DD-PBE0": -6.38, "r²SCAN": -7.14, "PBEsol": -6.31}, "core's_part_of_a_in_HSE06_MHz": 0.96, "axial_b_MHz": {"HSE06": -1.5, "DD-PBE0": -1.53, "r²SCAN": -1.63, "PBEsol": -1.65}, "principal_values_in_HSE06_MHz": [-9.37, -4.92, -4.8], "axis_of_b_in_HSE06": "0.69 0.37 -0.62", "quadrupole_coupling_eQVzz/h_MHz": {"HSE06": 0.89, "DD-PBE0": 0.85, "r²SCAN": 0.73, "PBEsol": 0.61}, "η_in_HSE06": 0.16}, {"nucleus": "¹⁷⁷Hf", "count": 1, "place_Å": "-2.49 2.57 0.31", "from_the_nearest_atom_with_the_most_spin_Å": 3.59, "neighbours": "7 O at 2.04 to 2.31 Å", "spin_on_each_atom": {"HSE06": 0.011, "DD-PBE0": 0.012, "r²SCAN": 0.014, "PBEsol": 0.017}, "spin_in_its_sphere_in_HSE06": {"s": 0.001, "p": 0.001, "d": 0.011}, "isotropic_a_MHz": {"HSE06": 6.22, "DD-PBE0": 6.39, "r²SCAN": 6.57, "PBEsol": 8.03}, "axial_b_MHz": {"HSE06": 0.31, "DD-PBE0": 0.32, "r²SCAN": 0.29, "PBEsol": 0.39}, "principal_values_in_HSE06_MHz": [6.84, 5.98, 5.83], "axis_of_b_in_HSE06": "0.82 -0.42 -0.39"}, {"nucleus": "¹⁷⁷Hf", "count": 1, "place_Å": "2.69 -2.66 0.27", "from_the_nearest_atom_with_the_most_spin_Å": 3.79, "neighbours": "7 O at 2.00 to 2.26 Å", "spin_on_each_atom": {"HSE06": 0.012, "DD-PBE0": 0.013, "r²SCAN": 0.015, "PBEsol": 0.019}, "spin_in_its_sphere_in_HSE06": {"p": 0.001, "d": 0.012}, "isotropic_a_MHz": {"HSE06": 5.35, "DD-PBE0": 5.58, "r²SCAN": 5.53, "PBEsol": 6.5}, "axial_b_MHz": {"HSE06": 0.34, "DD-PBE0": 0.35, "r²SCAN": 0.35, "PBEsol": 0.44}, "principal_values_in_HSE06_MHz": [6.03, 5.2, 4.83], "axis_of_b_in_HSE06": "0.78 -0.62 -0.06"}, {"nucleus": "¹⁷O", "count": 1, "place_Å": "-1.49 1.68 1.97", "from_the_nearest_atom_with_the_most_spin_Å": 2.99, "neighbours": "3 Hf at 2.05 to 2.13 Å", "spin_on_each_atom": {"HSE06": 0.021, "DD-PBE0": 0.021, "r²SCAN": 0.021, "PBEsol": 0.023}, "spin_in_its_sphere_in_HSE06": {"s": 0.001, "p": 0.008}, "isotropic_a_MHz": {"HSE06": -4.11, "DD-PBE0": -4.13, "r²SCAN": -4.48, "PBEsol": -4.12}, "core's_part_of_a_in_HSE06_MHz": 0.38, "axial_b_MHz": {"HSE06": -0.81, "DD-PBE0": -0.83, "r²SCAN": -0.85, "PBEsol": -0.85}, "principal_values_in_HSE06_MHz": [-5.74, -3.31, -3.28], "axis_of_b_in_HSE06": "-0.40 0.59 0.70", "quadrupole_coupling_eQVzz/h_MHz": {"HSE06": -0.7, "DD-PBE0": -0.71, "r²SCAN": -0.8, "PBEsol": -0.79}, "η_in_HSE06": 0.91}, {"nucleus": "¹⁷O", "count": 1, "place_Å": "-0.97 1.60 -0.77", "from_the_nearest_atom_with_the_most_spin_Å": 2.02, "neighbours": "1 Re at 2.02 Å and 3 Hf at 2.10 to 2.24 Å", "spin_on_each_atom": {"HSE06": 0.129, "DD-PBE0": 0.13, "r²SCAN": 0.134, "PBEsol": 0.143}, "spin_in_its_sphere_in_HSE06": {"s": 0.001, "p": 0.044}, "isotropic_a_MHz": {"HSE06": -2.56, "DD-PBE0": -2.59, "r²SCAN": -7.33, "PBEsol": -1.92}, "core's_part_of_a_in_HSE06_MHz": 2.78, "axial_b_MHz": {"HSE06": 2.52, "DD-PBE0": 2.52, "r²SCAN": 2.43, "PBEsol": 2.59}, "principal_values_in_HSE06_MHz": [-5.68, -4.49, 2.49], "axis_of_b_in_HSE06": "0.41 -0.53 0.75", "quadrupole_coupling_eQVzz/h_MHz": {"HSE06": -1.33, "DD-PBE0": -1.33, "r²SCAN": -1.3, "PBEsol": -1.33}, "η_in_HSE06": 0.29}, {"nucleus": "¹⁷O", "count": 1, "place_Å": "0.92 -1.74 0.11", "from_the_nearest_atom_with_the_most_spin_Å": 1.97, "neighbours": "1 Re at 1.97 Å and 2 Hf at 2.00 to 2.11 Å", "spin_on_each_atom": {"HSE06": 0.132, "DD-PBE0": 0.133, "r²SCAN": 0.137, "PBEsol": 0.15}, "spin_in_its_sphere_in_HSE06": {"s": 0.001, "p": 0.055}, "isotropic_a_MHz": {"HSE06": -1.23, "DD-PBE0": -1.24, "r²SCAN": -5.83, "PBEsol": -0.38}, "core's_part_of_a_in_HSE06_MHz": 3.47, "axial_b_MHz": {"HSE06": 2.87, "DD-PBE0": 2.87, "r²SCAN": 2.79, "PBEsol": 3.01}, "principal_values_in_HSE06_MHz": [-5.08, 4.5, -3.12], "axis_of_b_in_HSE06": "-0.32 0.81 0.48", "quadrupole_coupling_eQVzz/h_MHz": {"HSE06": -2.02, "DD-PBE0": -1.99, "r²SCAN": -1.92, "PBEsol": -1.86}, "η_in_HSE06": 0.4}], "agreement_between_methods": {"about": "Each is against HSE06. The overlap is 1 − Σ|s − s′|/Σ(|s| + |s′|) over all atoms, and is 1 where their spins are the same. The counts and the mean are over the shells above that have a principal value of 5 MHz or more in HSE06, and the mean is of the changes' sizes, in the principal value whose axis lies nearest to that of HSE06's largest. DD-PBE0 has nearly HSE06's share of exact exchange in this host, so their agreement is little test.", "DD-PBE0": {"overlap_of_the_atoms'_spins": 1.0, "shells_with_the_same_sign_of_a": "7 of 7", "same_strongest_shell": true, "mean_change_in_the_largest_principal_value_percent": 2}, "r²SCAN": {"overlap_of_the_atoms'_spins": 0.98, "shells_with_the_same_sign_of_a": "7 of 7", "same_strongest_shell": false, "mean_change_in_the_largest_principal_value_percent": 30}, "PBEsol": {"overlap_of_the_atoms'_spins": 0.94, "shells_with_the_same_sign_of_a": "7 of 7", "same_strongest_shell": false, "mean_change_in_the_largest_principal_value_percent": 15}}, "host_crystal": {"space_group": "P2_1/c", "primitive_cell_Å": ["5.1136 0.0000 -0.0068", "0.0000 5.1816 0.0000", "-0.8647 0.0000 5.2237"], "supercell_matrix": [[-1, 2, -1], [1, 2, 1], [2, -1, -1]], "nearest_image_Å": 12.4}, "run_times": ["a rough start in PBEsol or PBEsol+U, an HSE06 relaxation, and the couplings in HSE06 and then in the three other methods, in VASP (144 atoms): 46,891 s on 16 vCPUs (Intel Xeon).", "a rough start in PBEsol or PBEsol+U and an HSE06 relaxation of the other state, in VASP (144 atoms): 28,768 s on 16 vCPUs (AMD EPYC)."]}